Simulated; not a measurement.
{"compound": "Ta(C2H6NO)2(NMe2)3", "formula": "C10H30N5O2Ta", "g_per_mol": 433.3, "ligands_with_charges_guessed_from_their_bond_lengths": {"C2H6NO": "CN(C)[O-], bound by 1 N and 1 O", "NMe2": "C[N-]C, bound by 1 N"}, "crystal": "The start is a measured structure (at 173 K, Shu-Jian Chen et al., 2007, doi:10.1021/ja075076a; COD 4110164). As it's used here, it's in P2_1/c and is made of molecules, with 4 C10H30N5O2Ta in a primitive cell.", "method": "Plane-wave PAW DFT in VASP 6.6.1, at 520 eV, without spin–orbit coupling. rev-vdW-DF2 relaxed the crystal, with its cell and in its starting symmetry unless a mode at Γ proved clearly unstable, and the free molecule. r²SCAN-D4, r²SCAN+rVV10 and, in all but the dearest crystals, PBE0-D4 are single points on those structures. The compound is taken to stay this crystal and to evaporate whole: melting, other crystal forms, the loss of a ligand and decomposition weren't calculated, so a value doesn't show that it can be sublimed. Each molecule is in a cube that keeps it over 9 Å from its images, with a dipole correction. The crystal's k-mesh is 2×2×1 for its energies, in a primitive cell of 8.1×13.1×16.2 Å, and repeats over at least 10.5 Å for its relaxation. PBE0's exact exchange is cut off at 7 Å in both phases. No larger or smaller molecule was tried in the vapour. Its vibrations weren't calculated, so it has no vapour pressure, and the crystal's stability is untested.", "known_errors": ["In a check against measurements, rev-vdW-DF2 met our marks for enthalpies and temperatures, but missed our mark for changes between like compounds. They're mostly halides, carbonyls, cyclopentadienyls and β-diketonates, with no amide or alkoxide. Some vibrations, single points and gases' shapes were redone after its first scores.", "On 69 measured crystals the enthalpy's mean error was 13% in rev-vdW-DF2, 13% in r²SCAN-D4, 19% in r²SCAN+rVV10 and 11% in PBE0-D4, with biases of +8%, +3%, +17% and +3%. Part of that is the measurements', as two of one compound differ by 13% on average, in the 39 that have several. In rev-vdW-DF2 the change between 92 like pairs was off by 14 kJ/mol (81% of its mean size), with the right sign in 40 of the 53 changes of 10 kJ/mol or more.", "On 29, the kelvins at which a measured pressure is reached were off by 8%, 12%, 8% and 12%, in that order of methods, and the pressures by a mean 1.0, 1.6, 1.0 and 1.7 powers of ten. For the 16 metal-organics, hypothetical packings included, log10 of the calculated pressure over the measured one averaged +1.2, +1.9, +0.1 and +2.4, and 9 M(acac)3's entropies of sublimation were 12 to 20% too high, which r²SCAN+rVV10's high enthalpies offset.", "Hypothetical packings were off by 24% in 25 enthalpies and 15% in 6 temperatures, in rev-vdW-DF2. The worst temperature, ZrBr4's, was off by -44%.", "A second DFT program, our DFT code, repeated 44 early crystals' static energies on the same structures. It differed by a mean 1.5% in r²SCAN+rVV10, but was always lower in rev-vdW-DF2: by 4 to 7% for compounds with carbon, and by up to 18% for halides.", "In small crystals, 680 eV (six tested) or finer grids (five) moved the static energies by 0.6% at most. Another 3 Å on the least vacuum and the mesh's least repeat (eleven) moved them by up to 0.3%, or 2% in SbI3. A larger cell for the vibrations moved six crystals' entropies by up to 1.6%, and their lowest optical modes by up to 7%, but in 39 whose first cell had forces of over 0.04 eV/Å it moved the entropy by up to 6%, and in 17 of those a low mode by 10 to 58%. ", "For a random 30 early molecules of over 35 atoms, a longer search of the gas's shapes, from another seed, gained at most 0.6 kJ/mol (0.3% of the static energy). "], "spin": {"net_unpaired_electrons": "0", "about": "No other spin of the crystal's own molecule was calculated."}, "sublimation": [{"change": "Ta(C2H6NO)2(NMe2)3, crystal → Ta(C2H6NO)2(NMe2)3, gas", "static_energy_kJ_per_mol": {"rev-vdW-DF2": 106.0, "r²SCAN-D4": 96.0, "r²SCAN+rVV10": 113.0, "PBE0-D4": 88.0, "range": "25.0 kJ/mol, 25% of their mean size"}, "enthalpy_at_298_K_kJ_per_mol_guessed_as_2RT_less": {"rev-vdW-DF2": 101.1, "r²SCAN-D4": 91.0, "r²SCAN+rVV10": 108.0, "PBE0-D4": 83.0, "range": "25.0 kJ/mol, 26% of their mean size"}}], "parts_of_the_first_static_energy_kJ_per_mol": {"parting_the_rigid_molecules_in_rev-vdW-DF2": 109.6, "their_relaxing_in_the_gas_in_rev-vdW-DF2": -3.5, "the_D4_term_of_r²SCAN-D4": 58.6, "the_D4_term_of_PBE0-D4": 90.1}, "in_rev-vdW-DF2": {"mean_bonds_Å": {"measured": {"Ta–O": 2.014, "Ta–N": 2.117}, "relaxed_crystal": {"Ta–O": 2.037, "Ta–N": 2.132}, "gas": {"Ta–O": 2.03, "Ta–N": 2.134}}, "crystal": {"density_g_per_cm3": 1.708, "short_contacts_between_molecules_Å": {"O···H": 2.26, "H···H": 2.17, "O···C": 3.15}, "space_group": "P2_1/c", "hall_symbol": "-P 2ybc", "cell_Å_and_degrees": [8.124, 13.05, 16.719, 90.0, 108.084, 90.0], "fractional_sites": "Ta 0.4070 0.2361 0.7966; O 0.5844 0.2747 0.7384; O 0.3566 0.3881 0.8046; N 0.6028 0.2447 0.9121; N 0.3237 0.1032 0.8336; N 0.2129 0.2314 0.6806; N 0.5877 0.1641 0.7378; N 0.2411 0.3416 0.8447; C 0.7261 0.3287 0.9305; C 0.6478 0.1716 0.9809; C 0.2083 0.0955 0.8849; C 0.3835 0.0008 0.8209; C 0.0851 0.1523 0.6474; C 0.1948 0.3128 0.6190; C 0.7611 0.1266 0.7856; C 0.5365 0.1273 0.6504; C 0.2858 0.3779 0.9321; C 0.0606 0.3671 0.7975; H 0.7255 0.3716 0.9880; H 0.6984 0.3833 0.8778; H 0.8615 0.3006 0.9433; H 0.7798 0.1389 0.9914; H 0.5553 0.1077 0.9680; H 0.6498 0.2069 0.0418; H 0.1007 0.0412 0.8567; H 0.1521 0.1702 0.8921; H 0.2772 0.0658 0.9489; H 0.4614 0.9657 0.8813; H 0.4629 0.0017 0.7784; H 0.2735 0.9481 0.7937; H 0.9507 0.1833 0.6290; H 0.0972 0.0919 0.6947; H 0.0995 0.1161 0.5895; H 0.2094 0.2838 0.5590; H 0.2928 0.3727 0.6429; H 0.0644 0.3492 0.6020; H 0.7573 0.0422 0.7857; H 0.7951 0.1560 0.8501; H 0.8559 0.1524 0.7548; H 0.4120 0.1620 0.6161; H 0.5264 0.0432 0.6506; H 0.6364 0.1496 0.6214; H 0.4221 0.3600 0.9642; H 0.2034 0.3375 0.9632; H 0.2619 0.4612 0.9334; H 0.9737 0.3270 0.8262; H 0.0333 0.3419 0.7323; H 0.0405 0.4505 0.8005"}, "gas": {"Ta(C2H6NO)2(NMe2)3": {"search": "The learned potential OrbMol-v2 relaxed 40 shaken starts, with any groups turned, and no other isomer tried. DFT relaxed the shape that it has in the crystal's start, and the potential's lowest. They ended within 0.3 kJ/mol.", "ligand_atoms_at_bonding_distance": "Ta has 5 N and 2 O", "dipole_D": 2.64, "structure_Å": "Ta 0.073 -0.081 0.016; O 0.282 -1.993 -0.634; O 1.778 -0.303 1.096; N -1.052 -0.747 1.640; N -1.271 1.417 -0.285; N 1.182 0.603 -1.611; N -0.931 -1.583 -1.297; N 1.404 1.055 1.404; C -0.625 -1.909 2.406; C -2.284 -0.219 2.189; C -1.203 2.742 0.312; C -2.451 1.332 -1.131; C 0.933 1.725 -2.492; C 2.407 -0.077 -2.006; C -2.044 -2.439 -0.860; C -0.743 -1.653 -2.754; C 1.163 1.184 2.848; C 2.464 1.970 0.955; H -0.460 -1.656 3.477; H 0.308 -2.326 2.006; H -1.395 -2.713 2.395; H -3.101 -0.974 2.174; H -2.617 0.659 1.620; H -2.167 0.081 3.254; H -1.151 3.533 -0.466; H -0.324 2.844 0.958; H -2.106 2.956 0.923; H -3.379 1.517 -0.550; H -2.536 0.344 -1.600; H -2.424 2.094 -1.939; H 1.769 2.460 -2.472; H 0.011 2.247 -2.204; H 0.835 1.404 -3.553; H 2.349 -0.450 -3.053; H 2.615 -0.932 -1.350; H 3.285 0.606 -1.971; H -2.974 -2.068 -1.319; H -2.123 -2.381 0.229; H -1.864 -3.479 -1.182; H 0.114 -1.030 -3.026; H -1.650 -1.268 -3.245; H -0.573 -2.699 -3.060; H 0.394 0.463 3.140; H 0.809 2.205 3.056; H 2.099 0.999 3.402; H 2.133 3.005 1.130; H 2.631 1.815 -0.115; H 3.390 1.778 1.524"}}}, "run_times": ["r²SCAN single point on a molecule, to choose its spin, in VASP (48 atoms): 66 s on 16 vCPUs (AMD EPYC).", "rev-vdW-DF2 relaxation of a crystal and its cell in VASP (192 atoms): 1,577 s on 16 vCPUs (AMD EPYC).", "single points on a crystal, up to r²SCAN+rVV10, in VASP (192 atoms): 640 s on 16 vCPUs (AMD EPYC).", "single points on a crystal, up to PBE0, in VASP (192 atoms): 3,978 s on 16 vCPUs (AMD EPYC).", "rev-vdW-DF2 single point on a molecule in its crystal's shape, in VASP (48 atoms): 205 s on 16 vCPUs (AMD EPYC).", "a search of a molecule's shapes, with the learned potential OrbMol-v2 (48 atoms): 282 s on 8 vCPUs (AMD EPYC).", "rev-vdW-DF2 relaxation of a molecule in VASP, 2 runs (48 atoms): 700 to 916 s each on 16 vCPUs (AMD EPYC).", "single points on a molecule, up to r²SCAN+rVV10, in VASP (48 atoms): 273 s on 16 vCPUs (Intel Xeon).", "single points on a molecule, up to PBE0, in VASP (48 atoms): 236 s on 16 vCPUs (AMD EPYC)."]}